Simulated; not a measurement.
{"formula": "Ce7Ni3", "space_group": "P6_3mc", "property": "a calculation that gave no result", "of": "relaxed structure and ground state", "method": {"name": "PBE0", "program": "dft", "in_general": "The crystal is relaxed with density functional theory in a plane-wave PAW code, using PBE0, a hybrid functional with a quarter of exact exchange, with spin. DFT starts from a learned potential's guess (PET-MAD or PET-OMat) where that lies near the starting structure, and from the starting structure too where the guess goes far. A few collinear magnetic orders are tried wherever a moment survives, and the relaxation keeps the starting symmetry unless such an order lowers it. All this is at 0 K, for perfectly ordered crystals, without zero-point energy, spin–orbit coupling, a Hubbard U or long-range dispersion forces. Here r²SCAN relaxes each crystal first and searches its magnetic orders. PBE0 then relaxes it again on a coarser k-mesh, and its energy is corrected to the usual mesh by the change that r²SCAN shows between the two. In HSE06, where we tested it, that leaves an error of about 2 meV per atom in an insulator, and up to 20 in a metal. Where both functionals give a crystal no moments and a gap of over 0.15 eV, and r²SCAN shows that the coarser mesh displaces its structure, that is corrected in the same way."}, "notes": ["Its times may leave out other runs that it had begun."], "structure": {"relaxed_in": null, "starting_structure": "a measured one from the Crystallography Open Database", "before_relaxation": {"space_group": "P6_3mc", "cell": {"a": 9.92, "c": 6.33}, "sites": [["Ce", "2b", "1/3", "2/3", 0], ["Ce", "6c", 0.125, 0.875, 0.2112], ["Ce", "6c", 0.4609, 0.5391, 0.5123], ["Ni", "6c", 0.1882, 0.8118, 0.7608]]}}, "notes_on_the_results": {"notes": ["The electrons did not reach self-consistency."]}, "run_times": {"this_calculation": ["r²SCAN single point, with its SCF unconverged, 2 runs (20 atoms, 36 k-points, spin-polarised): 12 to 13 min each on 4 vCPUs (AMD EPYC).", "r²SCAN single point, with its SCF unconverged, 22 runs (20 atoms, 96 k-points, spin-polarised, light settings): 6.4 to 36 min each on 16 vCPUs, summing to 5.0 h.", "r²SCAN single point, 54 runs (spin-polarised): from 2.5 min to 63 min (both of those: 20 atoms, 96 k-points, light settings) on 16 vCPUs, summing to 17 h.", "r²SCAN single point (20 atoms, 96 k-points, light settings): 2.2 min on 4 vCPUs (AMD EPYC).", "r²SCAN single point, 24 runs (20 atoms, 96 k-points, spin-polarised, light settings): 11 to 82 min each on 32 vCPUs, summing to 11 h.", "r²SCAN relaxation, 4 runs (20 atoms, spin-polarised): from 23 min (45 k-points, 5 steps) to 67 min (96 k-points, 5 steps) on 16 vCPUs, summing to 2.3 h.", "r²SCAN relaxation, 3 runs (20 atoms, spin-polarised): from 44 min (96 k-points, 5 steps) to 2.0 h (175 k-points, 11 steps) on 32 vCPUs (AMD EPYC), summing to 4.4 h.", "r²SCAN relaxation, with its SCF unconverged, 5 runs (20 atoms, spin-polarised): from 5.7 min (45 k-points) to 14 min (96 k-points) on 16 vCPUs, summing to 49 min.", "r²SCAN single point, stopped by an error (20 atoms, 96 k-points, spin-polarised, light settings): 9.1 min on 16 vCPUs (AMD EPYC).", "PBE0 single point, with its SCF unconverged, 6 runs (20 atoms, 36 k-points, spin-polarised): 12 min to 4.7 h each on 32 vCPUs, summing to 11 h.", "PBEsol+U single point, with its SCF unconverged, 11 runs (20 atoms, 12 k-points, spin-polarised): 8.0 to 19 min each on 4 vCPUs (AMD EPYC), summing to 2.4 h.", "PBEsol+U single point, with its SCF unconverged, 3 runs (20 atoms, 12 k-points, spin-polarised): 31 to 54 min each on 16 vCPUs, summing to 1.9 h.", "PBEsol+U single point, 2 runs (20 atoms, 12 k-points, spin-polarised): 11 to 37 min each on 16 vCPUs (Intel Xeon).", "PBEsol+U single point, 3 runs (20 atoms, 12 k-points, spin-polarised): 57 s to 16 min each on 4 vCPUs (AMD EPYC), summing to 18 min.", "PBEsol+U search for the lowest filling of the orbitals (20 atoms, 12 k-points, spin-polarised, light settings): 8.1 min on 16 vCPUs (AMD EPYC).", "PBEsol+U search for the lowest filling of the orbitals (20 atoms, 12 k-points, spin-polarised, light settings): 40 min on 4 vCPUs (AMD EPYC).", "PBE0 single point (20 atoms, 36 k-points, spin-polarised): 75 min on 32 vCPUs (AMD EPYC).", "Together these used 1346 vCPU-hours."]}}